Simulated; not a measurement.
{"formula": "Mg4HfZn5", "space_group": "P4/mmm", "property": "orbital make-up of the electronic states", "method": {"name": "r²SCAN, with Löwdin's projections of the states", "program": "our DFT code", "known_error": "In our tests on 61 crystals, our DFT code and VASP agreed within 0.05 eV on a centre and 1 point on a share nine times in ten, but another choice of orbitals often changes a share by 10 to 60% of itself, and typically moves a centre by 0.1 eV, or by 0.3 for an early metal's d and 0.7 for a metal's p."}, "notes": ["Our DFT code projects the states on free atoms' orbitals, made orthogonal by Löwdin's method, and our own script averages over energy, so counts and shares are approximate.", "A shell's centre is the mean energy of the middle 80% of its filled states, over all its element's atoms, and its marks are the means around their 10% and 90% points. Its count includes its share of the bonds, so a formally empty shell has one too.", "In our tests against measurement (in arXiv:1505.05245 and arXiv:2007.11150), r²SCAN put the d states of Zn and Cd 1.6 to 3.2 eV too high.", "Energies are from the Fermi level, and states are counted down to −17 eV. A shell may have gaps between its marks, so its centre is a mean and needn't be a level. Weight in a distant band can pull a mark far out, and the centre too.", "Densities of states are of both spins, and are converged to about 5%, except beside narrow peaks and in dips. Those at the Fermi level are averaged over about 0.1 eV, so beside a steep edge they take in its tail.", "These states are calculated without spin–orbit coupling, which would split Hf 5d."], "caution": "Some of these results are doubtful; see the notes after them.", "values": {"filled_shells": {"Hf 5d": {"electrons_per_atom": 3.8, "centre_eV": -1.97, "lower_mark_eV": -5.4, "upper_mark_eV": -0.4}, "Zn 3d": {"electrons_per_atom": 10.0, "centre_eV": -7.67, "lower_mark_eV": -7.9, "upper_mark_eV": -7.4}}, "states_at_the_fermi_level_per_eV_per_atom": 0.3, "mean_states_per_eV_per_atom_in_ranges_from_the_fermi_level": {"−1.5 to 0 eV": 0.37, "−0.3 to 0 eV": 0.3, "0 to 0.3 eV": 0.34, "0 to 1.5 eV": 0.33}, "shares_at_the_fermi_level_percent": {"Hf 5d": 28, "Zn 3d": 1, "the rest": 72}, "states_at_the_fermi_level_per_eV_per_atom_of_its_element": {"Hf 5d": 0.83, "Zn 3d": 0.006}}, "structure": {"cell": {"a": 3.202, "c": 16.885}, "sites": [["Mg", "2g", 0, 0, 0.2015], ["Mg", "2g", 0, 0, 0.4004], ["Hf", "1a", 0, 0, 0], ["Zn", "1d", 0.5, 0.5, 0.5], ["Zn", "2h", 0.5, 0.5, 0.1035], ["Zn", "2h", 0.5, 0.5, 0.3006]], "relaxed_in": "r²SCAN", "starting_structure": "a calculated one from the Alexandria database"}, "ground_state": {"method": "r²SCAN", "program": "our DFT code", "energy_above_hull_meV_per_atom": 58, "magnetic_order": "none"}, "notes_on_the_results": {"notes": ["Within 1.5 eV of the Fermi level the density of states, per eV and atom and averaged over about 0.1 eV, is highest (0.47) at −0.60 eV. Within 1.5 eV of the Fermi level it is lowest (0.27) at +0.85 eV.", "The rest of the states lies in shells that aren't named, such as most elements' outer s, or in no orbital, as between the atoms. At the Fermi level it is so large that the named shells are a poor description. Most metals' empty p shells aren't projected on, so their neighbours' counts and shares take in part of that weight."]}, "run_times": {"this_property": ["Our DFT code, r²SCAN single point with density of states (10 atoms, 363 k-points, 1,600-point k-mesh for the density of states): 20 s on 16 vCPUs (AMD EPYC)."]}}